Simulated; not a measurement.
{"formula": "Nb2V4Zn3C3", "space_group": "C2/c", "property": "orbital make-up of the electronic states", "method": {"name": "r²SCAN, with Löwdin's projections of the states", "program": "our DFT code", "known_error": "In our tests on 61 crystals, our DFT code and VASP agreed within 0.05 eV on a centre and 1 point on a share nine times in ten, but another choice of orbitals often changes a share by 10 to 60% of itself, and typically moves a centre by 0.1 eV, or by 0.3 for an early metal's d and 0.7 for a metal's p."}, "notes": ["Our DFT code projects the states on free atoms' orbitals, made orthogonal by Löwdin's method, and our own script averages over energy, so counts and shares are approximate.", "A shell's centre is the mean energy of the middle 80% of its filled states, over all its element's atoms, and its marks are the means around their 10% and 90% points. Its count includes its share of the bonds, so a formally empty shell has one too.", "In our tests against measurement (in arXiv:1505.05245 and arXiv:2007.11150), r²SCAN put the d states of Zn and Cd 1.6 to 3.2 eV too high.", "Energies are from the Fermi level, and states are counted down to −17 eV. A shell may have gaps between its marks, so its centre is a mean and needn't be a level. Weight in a distant band can pull a mark far out, and the centre too.", "Densities of states are of both spins, and are converged to about 5%, except beside narrow peaks and in dips. Those at the Fermi level are averaged over about 0.1 eV, so beside a steep edge they take in its tail.", "The rest of the states lies in shells that aren't named, such as most elements' outer s, or in no orbital, as between the atoms. Most metals' empty p shells aren't projected on, so their neighbours' counts and shares take in part of that weight."], "structure": {"cell": {"a": 8.884, "b": 5.12, "c": 13.299, "beta": 102.9}, "sites": [["Nb", "8f", 0.0433, 0.0807, 0.8903], ["V", "8f", 0.1095, 0.4081, 0.0786], ["V", "8f", 0.2273, 0.4205, 0.4216], ["Zn", "4e", 0, 0.4404, 0.25], ["Zn", "8f", 0.2381, 0.1529, 0.2518], ["C", "4c", 0.25, 0.25, 0], ["C", "8f", 0.0838, 0.2514, 0.5002]], "relaxed_in": "r²SCAN", "starting_structure": "a calculated one from the Open Quantum Materials Database"}, "values": {"filled_shells": {"Nb 4d": {"electrons_per_atom": 4.3, "centre_eV": -2.77, "lower_mark_eV": -7.3, "upper_mark_eV": -0.5}, "V 3d": {"electrons_per_atom": 4.0, "centre_eV": -2.51, "lower_mark_eV": -6.5, "upper_mark_eV": -0.4}, "Zn 3d": {"electrons_per_atom": 9.9, "centre_eV": -7.21, "lower_mark_eV": -7.7, "upper_mark_eV": -6.8}, "C 2p": {"electrons_per_atom": 3.3, "centre_eV": -4.54, "lower_mark_eV": -6.0, "upper_mark_eV": -3.1}}, "states_at_the_fermi_level_per_eV_per_atom": 0.41, "mean_states_per_eV_per_atom_in_ranges_from_the_fermi_level": {"−1.5 to 0 eV": 0.62, "−0.3 to 0 eV": 0.43, "0 to 0.3 eV": 0.4, "0 to 1.5 eV": 0.62}, "shares_at_the_fermi_level_percent": {"V 3d": 65, "Nb 4d": 24, "C 2p": 3, "Zn 3d": 1, "the rest": 7}, "states_at_the_fermi_level_per_eV_per_atom_of_its_element": {"Nb 4d": 0.6, "V 3d": 0.8, "Zn 3d": 0.014, "C 2p": 0.041}}, "ground_state": {"method": "r²SCAN", "program": "our DFT code", "energy_above_hull_meV_per_atom": 0, "magnetic_order": "none"}, "notes_on_the_results": {"notes": ["Within 1.5 eV of the Fermi level the density of states, per eV and atom and averaged over about 0.1 eV, is highest (0.95) at −1.40 eV. It stays above half of that from −2.18 to −0.23 eV, which reaches beyond those 1.5 eV. Within 1.5 eV of the Fermi level it is lowest (0.39) at +0.10 eV."]}, "run_times": {"this_property": ["Our DFT code, r²SCAN single point with density of states (24 atoms, 8×8×8 k-mesh, 15×15×15 k-mesh for the density of states): 3.7 min on 16 vCPUs (AMD EPYC)."]}}